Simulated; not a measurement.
{"material": "amorphous Al₈₈Y₆.₄Ni₅.₆", "nominal_atomic_percent": {"Al": 88.0, "Ni": 5.6, "Y": 6.4}, "how_its_cells_were_made": "The learned potential PET-MAD-S 1.6 cooled 6 melts of about 100 atoms (starting temperature 1100 to 1200 K) at 12 to 13 K/ps, with its pressure corrected to DFT's, to 45% of their starting temperature, and then to 300 K in a few ps. VASP, in r²SCAN at one k-point, without spin, then relaxed each glass's atoms and volume at 0 K. So fast a quench leaves more disorder than a real glass has, and the composition may really crystallise or unmix.", "cell": "Number 2 of 6. One cell's values scatter about the glass's.", "atoms_in_the_cell": {"Al": 89, "Ni": 5, "Y": 7}, "structure": {"method": "A learned potential's quench, relaxed in r²SCAN by VASP.", "cubic_cell_side_angstrom": 12.032, "positions_angstrom": {"Al": [[5.85, 10.84, 2.84], [6.45, 1.39, 1.88], [10.01, 1.99, 0.73], [3.81, 11.38, 4.78], [1.83, 7.21, 2.53], [0.28, 8.05, 9.79], [2.41, 1.67, 3.88], [0.49, 7.37, 0.27], [10.54, 10.3, 3.92], [11.43, 6.14, 2.47], [9.73, 8.47, 8.85], [3.23, 3.42, 8.32], [1.6, 1.57, 9.9], [10.92, 0.88, 3.27], [2.72, 6.44, 4.93], [0.7, 3.52, 7.78], [9.26, 9.62, 6.24], [0.42, 8.38, 4.42], [5.78, 3.37, 8.73], [0.92, 9.76, 1.68], [5.89, 11.99, 10.08], [10.61, 9.92, 10.92], [7.41, 11.61, 7.59], [5.13, 0.91, 7.67], [1.07, 11.47, 4.08], [5.16, 9.16, 9.7], [8.09, 9.27, 3.63], [11.11, 0.57, 10.7], [1.75, 4.21, 3.06], [11.4, 1.31, 8.09], [4.42, 10.25, 7.2], [0.77, 4.63, 0.48], [7.9, 10.28, 9.93], [11.97, 8.27, 7.07], [5.29, 4.75, 0.52], [3.99, 5.67, 2.65], [11.42, 3.3, 10.34], [7.1, 5.74, 7.9], [3.21, 3.41, 11.34], [3.92, 2.76, 1.88], [4.59, 2.16, 5.49], [9.02, 5.14, 2.92], [9.34, 1.02, 6.22], [11.8, 2.27, 5.45], [4.89, 4.77, 6.43], [7.07, 8.67, 7.78], [7.95, 0.33, 11.93], [5.34, 7.64, 12.02], [10.03, 3.66, 7.27], [4.71, 7.44, 6.86], [3.26, 11.23, 9.49], [9.91, 11.19, 8.45], [8.76, 2.37, 3.45], [11.56, 11.26, 6.27], [4.96, 10.46, 0.08], [6.28, 7.39, 2.74], [11.61, 5.92, 8.32], [0.61, 10.72, 8.8], [3.62, 0.69, 11.81], [2.01, 9.78, 6.06], [1.63, 5.16, 9.96], [10.08, 4.73, 0.35], [10.81, 11.33, 1.08], [4.46, 8.77, 4.54], [7.16, 7.38, 5.4], [3.17, 11.53, 2.12], [1.27, 11.08, 11.44], [6.87, 0.81, 4.65], [9.88, 7.45, 4.33], [2.37, 3.69, 5.68], [3.94, 8.77, 1.87], [10.49, 8.63, 1.75], [7.12, 4.66, 10.56], [7.79, 3.46, 0.91], [6.56, 10.26, 5.51], [9.41, 5.14, 9.49], [3.0, 6.21, 0.24], [8.54, 11.76, 2.52], [2.77, 8.7, 11.2], [2.18, 5.97, 7.46], [5.9, 2.32, 11.33], [2.64, 8.52, 8.42], [7.38, 7.42, 10.17], [8.49, 4.85, 5.46], [7.12, 2.81, 6.55], [7.73, 6.21, 0.79], [9.8, 7.36, 11.39], [9.46, 6.73, 6.94], [11.23, 3.48, 2.87]], "Ni": [[2.38, 9.5, 3.54], [5.08, 6.5, 4.64], [4.76, 1.0, 3.38], [11.47, 5.77, 10.72], [4.1, 1.66, 9.7]], "Y": [[8.55, 1.96, 9.35], [7.75, 9.31, 0.7], [11.86, 5.41, 5.38], [6.25, 4.0, 3.62], [4.47, 6.08, 9.56], [1.01, 1.65, 1.05], [2.15, 0.76, 6.93]]}}, "density": {"method": "The volume that VASP's r²SCAN gave after the learned potential's quench.", "known_error": "Against 31 measured amorphous metals it was 3% high on average, and its root-mean-square error in a change was 9%.", "g_per_cm3": 3.16}, "resistivity": {"method": "Calculated by the Kubo–Greenwood formula, in r²SCAN without spin, by our plane-wave PAW DFT code, at 500 eV on a shifted 3×3×3 mesh. The formula's delta function is broadened to a half-width of 0.1 eV at 1/e of its height. The conductivity is averaged over the axes. The structure is VASP's relaxed one, with no thermal motion, so the temperature enters only by the Fermi function. Spin–orbit coupling, localisation beyond the cell, and a real sample's impurities, voids and surfaces are left out.", "known_error": "It narrowly missed our bar on 93 measured amorphous metals with under 40% of Mn, Fe and Co. It was about 10% low on average, and the root-mean-square error of the logarithm was 26% (32% among films), against 53% for one constant. By a split made afterwards, the 71 that are based on transition metals give 21% against 28%, with 83% of clearly different pairs in the right order, where our bar is 85%. All ten that measure over 300 µΩ cm came out at 0.4 to 0.7 of that. Only one of the 93 held nitrogen, and none was a boride or phosphide of an early transition metal.", "cautions": ["Some of these results are doubtful; see the notes after them."], "at_300_k_microohm_cm": 57.1, "at_other_broadenings_microohm_cm": {"0.05 eV": 59.1, "0.2 eV": 55.6, "0.4 eV": 56.6}, "notes_on_the_results": {"cautions": ["Among the 16 checked alloys that were calculated at under 100 µΩ cm, one constant did nearly as well as this method (27% against 24%), and so good a conductor can need a larger cell."]}}, "density_of_states": {"method": "Our sums over the same levels, in r²SCAN without spin, by our plane-wave PAW DFT code, each broadened by exp(−x²/s²) with s = 0.15 eV, and counting both spins.", "known_error": "It wasn't checked against measurements. A measured Sommerfeld coefficient is larger than the bare one, by the electrons' coupling to vibrations and spins.", "at_the_fermi_level_per_ev_and_atom": 0.39}, "run_times": ["r²SCAN ground state and Kubo–Greenwood sums in our DFT code (101 atoms): 83 s on 16 vCPUs (AMD EPYC)."]}